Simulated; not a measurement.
{"formula": "AgGaAl2", "space_group": "P4/mmm", "property": "Bader charges", "method": {"name": "r²SCAN, with Bader's analysis of the density", "program": "our DFT code", "known_error": "In our tests on over 100 crystals, our DFT code's and VASP's mean charges of an element differed by 0.01 e in the median, and by about 0.3 e at most, in perchlorates, where our DFT code's match a calculation with all the electrons."}, "notes": ["A Bader charge is not an oxidation state: in a salt it's usually smaller, and in an alloy it also counts how the atoms share the space.", "Our own script averages the atoms' charges, and gives any maximum of the density on a bond between two like atoms of a non-metal or metalloid to those atoms.", "Electrons between the atoms, as in an electride, count as an atom's unless the density has a maximum there."], "caution": "The crystal's structure or ground state is in some doubt; see the notes after the results.", "structure": {"cell": {"a": 2.877, "c": 8.025}, "sites": [["Ag", "1a", 0, 0, 0], ["Ga", "1b", 0, 0, 0.5], ["Al", "2h", 0.5, 0.5, 0.2443]], "relaxed_in": "r²SCAN", "starting_structure": "a calculated one from the Alexandria database"}, "values": {"mean_charges_e": {"Ag": -0.8, "Ga": -0.42, "Al": 0.61}, "mean_basin_volumes_Å3": {"Ag": 20.0, "Ga": 18.8, "Al": 13.8}}, "ground_state": {"method": "r²SCAN", "program": "our DFT code", "energy_above_hull_meV_per_atom": 77, "magnetic_order": "none"}, "notes_on_the_results": {"notes": ["The remaining notes are on the crystal's structure and ground state.", "Another structure of this formula, one from Alexandria in space group R-3m, lies 31 meV per atom below the crystal."]}, "run_times": {"this_property": ["Our DFT code, r²SCAN single point with Bader charges (4 atoms, 3,240 k-points): 20 s on 4 vCPUs (Intel Xeon)."]}}